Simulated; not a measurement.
{"formula": "ZrRhPdAl", "space_group": "F-43m", "property": "optical response and colour of a metal", "method": {"name": "r²SCAN", "program": "dft", "known_error": "In our tests on 21 metals, its reflectance near 633 nm missed the measured one by 4 percentage points in the median, but by 19 to 28 in copper, TiN and AuAl₂, and in an earlier test by 38 in VN."}, "notes": ["The spectrum is that of independent particles, without local fields or spin–orbit coupling. The free electrons' damping isn't calculated, but taken as 0.1 eV. The transitions between bands are smeared by 0.1 eV, and their lifetimes, which would smooth peaks and dips, are left out.", "A reflectance is a flat surface's at normal incidence, and the colour is that of its mirror reflection in daylight. They and ε are means over polarisations. The film is free-standing and has that mean ε, and the sunlight is AM1.5G. The sphere is far smaller than the wavelength, and a value for a range is a mean over photon energy. The dip is the lowest clear local minimum from 390 to 750 nm, and its place is only rough.", "The lowest plasmon is taken as the first energy at which ε₁ rises through zero with an ε₂ under 2, or under 5 if that zero is sharp. The strongest peak of energy loss can lie far higher. Over 8 eV ε₁ often grazes zero, so the plasmon can be many eV wide, and another zero could have counted. Its energy hasn't been tested against measurement."], "structure": {"cell": {"a": 6.363}, "sites": [["Zr", "4a", 0, 0, 0], ["Rh", "4c", 0.25, 0.25, 0.25], ["Pd", "4d", 0.75, 0.75, 0.75], ["Al", "4b", 0.5, 0.5, 0.5]], "relaxed_in": "r²SCAN", "starting_structure": "a calculated one from the Alexandria database"}, "values": {"unscreened_plasma_energy_of_free_electrons_eV": 4.32, "lowest_plasmon_eV": 15.33, "interband_onset_eV": null, "reflectance_percent": {"450 nm": 42, "550 nm": 39, "633 nm": 38, "650 nm": 39}, "permittivity_at_633_nm": {"ε1": 3.1, "ε2": 10}, "dip_in_reflectance": {"wavelength_nm": 500, "reflectance_percent": 34}, "interband_ε2": {"0.5 eV": 62, "0.75 eV": 45, "1 eV": 34, "1.25 eV": 15, "1.5 eV": 12, "2 eV": 9.7, "3 eV": 16, "5 eV": 13}, "colour_CIELAB": {"L*": 68, "a*": 3, "b*": -4, "C*": 5}, "sunlight_absorbed_by_an_opaque_piece_percent": 47, "daylight_through_a_10_nm_film_percent": 39, "absorption_of_a_small_sphere_in_water_um2_per_um3": {"400 to 700 nm": 13, "700 to 1350 nm": 8.8}, "mean_interband_ε2_from_800_to_2500_nm": 32}, "ground_state": {"method": "r²SCAN", "program": "dft", "energy_above_hull_meV_per_atom": 56, "magnetic_order": "none"}, "notes_on_the_results": {"notes": ["The mean ε₁ first rises through zero at 1.73 eV, but with an ε₂ of 10 that is too damped to count as a plasmon. The lowest zero that is sharp, or has little loss, is the plasmon at 15.33 eV.", "Up to 8 eV, the mean ε₂ of the transitions between bands has local peaks of 17 at 3.5 eV and 14 at 4.8 eV. It is already over 1 at 0.3 eV, the lowest energy that is looked at, so no onset is given. A clear window, in which it stays under 1 just above the plasmon, is looked for only where the plasmon lies under 5 eV.", "Between 0.5 and 5 eV, a small sphere of it in water absorbs with its most prominent peak at 1.69 eV, where its cross-section for each volume is 16 μm² per μm³ and ε is −0.76 + 11i. By 5 eV that cross-section has risen further, to 39. The sphere's plasmon needs ε₁ near −3.5 and a small ε₂."]}, "run_times": {"this_property": ["r²SCAN single point with independent-particle optics (4 atoms, 1,024 k-points, 62 bands, k·p interpolation between the k-points): 34 s on 4 vCPUs (Intel Xeon)."]}}